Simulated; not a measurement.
{"formula": "K2CdBr3Cl", "space_group": "Immm", "property": "orbital make-up of the electronic states", "method": {"name": "r²SCAN+rVV10, with Löwdin's projections of the states", "program": "our DFT code", "known_error": "In our tests on 61 crystals, our DFT code and VASP agreed within 0.05 eV on a centre and 1 point on a share nine times in ten, but another choice of orbitals often changes a share by 10 to 60% of itself, and typically moves a centre by 0.1 eV, or by 0.3 for an early metal's d and 0.7 for a metal's p."}, "notes": ["Our DFT code projects the states on free atoms' orbitals, made orthogonal by Löwdin's method, and our own script averages over energy, so counts and shares are approximate.", "A shell's centre is the mean energy of the middle 80% of its filled states, over all its element's atoms, and its marks are the means around their 10% and 90% points. Its count includes its share of the bonds, so a formally empty shell has one too.", "In our tests against measurement (in arXiv:1505.05245 and arXiv:2007.11150), r²SCAN put the d states of Zn and Cd 1.6 to 3.2 eV too high.", "Energies are from the valence-band top, and states are counted down to −17 eV. A shell may have gaps between its marks, so its centre is a mean and needn't be a level. Weight in a distant band can pull a mark far out, and the centre too.", "The shares of the highest filled and the lowest empty state are means over any states that are degenerate with them. Those within 0.3 eV can differ, since a flatter band nearby can outweigh that state.", "These states are calculated without spin–orbit coupling, which would split Br 4p.", "The remaining notes are on the crystal's structure and ground state.", "The gap of a halide in r²SCAN+rVV10 is typically 25 to 35% too narrow, by our tests."], "caution": "Some of these results are doubtful; see the notes after them.", "structure": {"cell": {"a": 5.177, "b": 5.404, "c": 16.321}, "sites": [["K", "4i", 0, 0, 0.364], ["Cd", "2a", 0, 0, 0], ["Br", "2d", 0.5, 0, 0.5], ["Br", "4i", 0, 0, 0.1674], ["Cl", "2b", 0, 0.5, 0.5]], "relaxed_in": "r²SCAN+rVV10", "starting_structure": "a calculated one from the Alexandria database"}, "values": {"filled_shells": {"K 3p": {"electrons_per_atom": 6.0, "centre_eV": -12.1, "lower_mark_eV": -12.2, "upper_mark_eV": -12.0}, "Cd 4d": {"electrons_per_atom": 10.0, "centre_eV": -7.01, "lower_mark_eV": -7.3, "upper_mark_eV": -6.6}, "Br 4p": {"electrons_per_atom": 5.7, "centre_eV": -0.94, "lower_mark_eV": -2.6, "upper_mark_eV": -0.2}, "Cl 3p": {"electrons_per_atom": 5.7, "centre_eV": -1.83, "lower_mark_eV": -3.8, "upper_mark_eV": -0.6}}, "shares_within_0.3_eV_of_the_valence_band_top_percent": {"Br 4p": 90, "Cl 3p": 6, "Cd 4d": 2, "the rest": 1}, "shares_within_0.3_eV_of_the_conduction_band_bottom_percent": {"Br 4p": 20, "Cl 3p": 1, "the rest": 78}, "shares_of_the_highest_filled_state_percent": {"Br 4p": 95, "Cd 4d": 4, "the rest": 1}, "shares_of_the_lowest_empty_state_percent": {"Br 4p": 18, "the rest": 81}}, "ground_state": {"method": "r²SCAN+rVV10", "program": "our DFT code", "energy_above_hull_meV_per_atom": 48, "magnetic_order": "none"}, "notes_on_the_results": {"notes": ["The highest energy at which K 3p holds most of the states is −12.02 eV, and the next band begins 4.45 eV above that.", "The rest of the states lies in shells that aren't named, such as most elements' outer s, or in no orbital, as between the atoms. At the conduction-band bottom it is so large that the named shells are a poor description. Most metals' empty p shells aren't projected on, so their neighbours' counts and shares take in part of that weight."]}, "run_times": {"this_property": ["Our DFT code, r²SCAN+rVV10 single point with density of states (7 atoms, 5×5×5 k-mesh, 11×11×11 k-mesh for the density of states): 21 s on 16 vCPUs (Intel Xeon)."]}}